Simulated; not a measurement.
{"formula": "Cu2HfSe3", "space_group": "C2/m", "property": "point defect", "of": {"defect": "Al on Hf's site"}, "method": {"name": "r²SCAN supercell at one k-point, searched from several starting structures in PBEsol, corrected for its size, and set against HSE06's band edges", "program": "VASP 6.6.1, with our DFT code for the band edges and the permittivity, and pydefect 0.10.1 for the correction", "known_error": "Twenty-four acceptors' levels were 0.26 eV from measured ones on average, and mostly too deep; formation energies were 0.5 eV off for Schottky and Frenkel pairs, nearly all in halides, and a like calculation of neutral oxygen vacancies was 0.8 eV off."}, "notes": ["Charges from +3 to −1 were calculated, in a supercell of 48 atoms whose images lie 10.3 Å apart. There, at one mean-value k-point, away from Γ, VASP relaxed 14 defect structures with PBEsol, and then, with r²SCAN, the best at each charge that the defect held. A relaxation stops, often at its first step in the second functional, once it is predicted to gain under 4 meV more in the first or 8 meV in the second, and that gain is counted. One that runs out of steps may have up to 50 meV left. The size correction (after Kumagai and Oba) uses a static permittivity of 10 to 22 by axis.", "Only the nearest neighbours are listed, so longer bonds may be left out.", "The remaining notes are on the crystal's structure and ground state.", "r²SCAN puts Cu's and Ag's filled d levels too high, so such a compound's gap is typically 0.6 to 1.1 eV too narrow, and can close."], "caution": "Some of these results are doubtful; see the notes after them.", "structure": {"cell": {"a": 19.151, "b": 3.855, "c": 6.842, "beta": 96.83}, "sites": [["Cu", "4i", 0.045, 0, 0.1596], ["Cu", "4i", 0.2906, 0, 0.5587], ["Hf", "4i", 0.3524, 0, 0.9525], ["Se", "4i", 0.0848, 0, 0.8328], ["Se", "4i", 0.2459, 0, 0.2153], ["Se", "4i", 0.4161, 0, 0.6451]], "relaxed_in": "r²SCAN", "starting_structure": "a calculated one, made by putting other elements into a structure from the Materials Project or the Crystallography Open Database and relaxing it with the learned potential PET-OMat"}, "values": {"host_band_gap_eV": 1.27, "stable_charges": [0, -1], "further_charges_may_be_stable": true, "transition_levels": [{"charges": "0/-1", "above_valence_band_eV": null, "below_conduction_band_eV": null}], "formation_energy_with_fermi_level_at_valence_band_top_eV": {"0": null, "-1": 1.4}, "formation_energy_with_fermi_level_in_mid_gap_eV": 0.77, "growth_for_these_energies": {"favours_the_defect": "most", "chemical_potentials_from_elements_at_0_K_eV": {"Al": -2.07, "Hf": -3.72}, "in_equilibrium_with": ["solid Cu₃Se₂ from the Materials Project", "solid HfSe₂ from the Materials Project", "solid CuAlSe₂ from the Materials Project"]}}, "ground_state": {"method": "r²SCAN", "program": "our DFT code", "energy_above_hull_meV_per_atom": 0, "magnetic_order": "none"}, "notes_on_the_results": {"notes": ["Aligned by the mean electrostatic potential, HSE06's valence-band top lies 0.42 eV below r²SCAN's, and its conduction-band bottom 0.10 eV above r²SCAN's, whose gap is 0.75 eV with the supercell's settings. These values leave out spin–orbit coupling, which narrows the ground state's gap by 0.04 eV. Unless it is said below, a deep level stays put while those edges move, so its depth changes by that edge's shift.", "The level (0/−1) isn't settled: at a charge of 0, the search for a trapped hole found only one that has at most a quarter of its orbital on any one atom, and whose depth this method can't give. It isn't known whether the defect can turn positive.", "At a charge of −1, it has 4 Se at 2.42 to 2.77 Å and 3 Cu at 2.67 to 2.96 Å, where Hf had 6 Se at 2.55 to 2.87 Å and 3 Cu at 2.81 to 2.92 Å (of which 2 Se are now 3.16 Å away), and lies 0.3 Å off the site.", "These further numbers aren't settled. At a charge of 0 the search for a trapped hole found one that is bound by 0.27 eV, but only 22% of it lies on its leading atom. The distortion that traps the hole costs 0.12 eV, so that its light would peak at 0.88 eV.", "These numbers aren't settled, and are only for information. With the Fermi level at the valence-band top, the formation energy came out at 1.36 eV or less at a charge of 0. A bound isn't a run's energy, but that of the next charge with a weakly bound carrier added.", "With the Fermi level at the valence-band top, the formation energy is 1.59 eV at a charge of +1. By these runs that charge is never stable, and in a larger cell the defect may not keep it."]}, "run_times": {"this_property": ["Our DFT code, r²SCAN single point (12 atoms, 36 k-points): 31 s on 4 vCPUs (Intel Xeon).", "Our DFT code, HSE06 single point with band energies (12 atoms, 64 k-points, bands at 3 k-points): 5.1 min on 16 vCPUs (Intel Xeon).", "Our DFT code, r²SCAN single point with band energies (12 atoms, 100 k-points, bands at 4 k-points): 23 s on 4 vCPUs (Intel Xeon).", "Our DFT code, r²SCAN DFPT Γ-point phonons, permittivity and Born charges with their ground state (12 atoms, 135 k-points, 600-point k-mesh for the density and further k-points of its own for the field's response): 11 min on 16 vCPUs (Intel Xeon).", "pydefect, finite-size charge corrections, 18 runs: 1 to 3 s each on 4 vCPUs (AMD EPYC), summing to 36 s.", "Its runs, timed or not, include those on the perfect crystal, and any on an element, but not those behind its hull of competing phases."]}}